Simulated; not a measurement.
{"formula": "RhSbAs", "space_group": "P2_1/c", "property": "point defect", "of": {"defect": "Sn on As's site"}, "method": {"name": "r²SCAN supercell at one k-point, searched from several starting structures in PBEsol, corrected for its size, and set against HSE06's band edges", "program": "VASP 6.6.1, with our DFT code for the band edges and the permittivity, and pydefect 0.10.1 for the correction", "known_error": "Twenty-four acceptors' levels were 0.26 eV from measured ones on average, and mostly too deep; formation energies were 0.5 eV off for Schottky and Frenkel pairs, nearly all in halides, and a like calculation of neutral oxygen vacancies was 0.8 eV off."}, "notes": ["Charges from +1 to −1 were calculated, in a supercell of 72 atoms whose images lie 11.7 Å apart. There, at one mean-value k-point, away from Γ, VASP relaxed eight defect structures with PBEsol, and then, with r²SCAN, the best at each charge that the defect held. A relaxation stops, often at its first step in the second functional, once it is predicted to gain under 4 meV more in the first or 8 meV in the second, and that gain is counted. One that runs out of steps may have up to 50 meV left. The size correction (after Kumagai and Oba) uses a static permittivity of 29 to 31 by axis, from our DFT code's perturbation theory with r²SCAN. That functional gives this crystal a direct gap of only 0.50 eV, so the permittivity is a rough one, from a coarse k-mesh that avoids the points of high symmetry.", "This method can miss carriers that trap themselves on low-spin Co in its oxides, so it may miss one on Rh here, and a shallow level may in truth be deep.", "Only the nearest neighbours are listed, so longer bonds may be left out."], "caution": "The crystal's structure or ground state is in some doubt; see the notes after the results.", "structure": {"cell": {"a": 6.384, "b": 6.352, "c": 6.433, "beta": 114.83}, "sites": [["Rh", "4e", 0.2152, 0.008, 0.2062], ["Sb", "4e", 0.3445, 0.6285, 0.134], ["As", "4e", 0.1524, 0.1368, 0.8252]], "relaxed_in": "r²SCAN", "starting_structure": "a calculated one from the Materials Project"}, "values": {"host_band_gap_eV": 0.59, "stable_charges": [0, -1], "transition_levels": [{"charges": "0/-1", "above_valence_band_eV": 0.01, "below_conduction_band_eV": 0.58, "kind": "shallow acceptor"}], "formation_energy_with_fermi_level_at_valence_band_top_eV": {"0": 0.87, "-1": 0.88}, "formation_energy_with_fermi_level_in_mid_gap_eV": 0.58, "growth_for_these_energies": {"favours_the_defect": "most", "chemical_potentials_from_elements_at_0_K_eV": {"Sn": -0.11, "As": -0.43}, "in_equilibrium_with": ["solid RhSb₂ from the Materials Project", "solid RhSn₂ from the Materials Project"]}}, "ground_state": {"method": "r²SCAN", "program": "our DFT code", "energy_above_hull_meV_per_atom": 0, "magnetic_order": "none"}, "notes_on_the_results": {"notes": ["Aligned by the mean electrostatic potential, HSE06's valence-band top lies 0.17 eV below r²SCAN's, and its conduction-band bottom level with r²SCAN's, whose gap is 0.42 eV with the supercell's settings. These values leave out spin–orbit coupling, which narrows the ground state's gap by 0.03 eV. Unless it is said below, a deep level stays put while those edges move, so its depth changes by that edge's shift.", "The level (0/−1) is shallow: no deeper state of its hole was found by a search that began in PBEsol, and a hydrogen-like model with a calculated band mass of 0.43 free-electron masses binds it by under 0.01 eV.", "At a charge of −1, it has 3 Rh at 2.56 to 2.60 Å and 1 Sb at 2.78 Å, where As had 3 Rh at 2.46 Å and 1 Sb at 2.67 Å.", "The remaining notes are on the crystal's structure and ground state.", "In r²SCAN, a gap as narrow as this crystal's is often half the real one, or less."]}, "run_times": {"this_property": ["Our DFT code, r²SCAN single point (12 atoms, 40 k-points): 6 s on 4 vCPUs (AMD EPYC 9R45).", "Our DFT code, HSE06 single point with band energies (12 atoms, 72 k-points, bands at 8 k-points): 3.7 min on 16 vCPUs (AMD EPYC).", "Our DFT code, r²SCAN single point with band energies (12 atoms, 90 k-points, bands at 4 k-points): 15 s on 4 vCPUs (AMD EPYC).", "Our DFT code, r²SCAN DFPT permittivity and Born charges with their ground state (12 atoms, 36 k-points): 2.7 min on 16 vCPUs (AMD EPYC).", "Our DFT code, r²SCAN DFPT Γ-point phonons with their ground state (12 atoms, 36 k-points): 12 min on 16 vCPUs (AMD EPYC).", "pydefect, finite-size charge corrections, 7 runs: 2 s each on 4 vCPUs (AMD EPYC), summing to 14 s.", "Its runs, timed or not, include those on the perfect crystal, and any on an element, but not those behind its hull of competing phases."]}}